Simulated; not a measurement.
{"formula": "CsCoCl3", "space_group": "P6_3/mmc", "property": "relaxed structure and formation energy", "method": {"name": "r²SCAN+U+rVV10 (U = 2.3 eV on Co)", "program": "dft", "known_error": "On oxides and halides with a U in our tests, it missed measured formation enthalpies by 0.03 eV per atom and volumes by 2% on average. Its competing phases and elements may have used any of our builds. Put on one zero, their energies agreed within 0.13 meV per atom in nine of ten, but about one magnetic run in fifty ended in another state."}, "notes": ["A learned potential took the relaxation's first steps, and DFT finished it. No distortion of lower symmetry was looked for, except any that an order of spins or orbitals brings, so the crystal may be unstable against one.", "The hull is built from a list of measured and predicted phases of these elements, in the same method. Most of those were relaxed by a learned potential and then loosely by DFT, which in a few left the potential's cell as it was.", "The energies of the metals with a U, and of O₂, F₂ and Cl₂, each have a shift that is fitted to measured formation enthalpies.", "The formation energy is relative to bcc Cs, Co's fitted energy and Cl₂'s fitted energy.", "Its gap is called direct or indirect in the zone of the magnetic cell, which is twice as large as the crystal's primitive cell and folds its bands.", "In our tests on five chlorides and bromides, the gap in r²SCAN with a U was up to 1.5 eV too narrow.", "r²SCAN+U+rVV10 can choose the wrong magnetic order, or give one to a crystal that really has none."], "caution": "Some of these results are doubtful; see the notes after them.", "values": {"formation_energy_eV_per_atom": -1.616, "energy_above_hull_meV_per_atom": 0, "band_gap_eV": 3.01, "gap_is_direct": false, "least_direct_gap_eV": 3.02, "density_g_per_cm3": 3.75, "volume_Å3_per_atom": 26.38, "magnetic_order": "antiferromagnetic", "kind_of_order_is_decided_in_this_method": true, "net_moment_μB_per_formula_unit": 0.0, "dimensions_of_bonding": 3, "is_polar": false, "nearest_neighbours_Å": {"Co–Cl": 2.46, "Cs–Cl": 3.58}, "neighbours": {"Cs": "12 Cl (6 at 3.58 and 6 at 3.69 Å) [CsCl₁₂ anticuboctahedron]", "Co": "6 Cl at 2.46 Å [CoCl₆ octahedron]", "Cl": "2 Co at 2.46 Å (75° apart) and 4 Cs (2 at 3.58 and 2 at 3.69 Å)"}, "shortest_distances_of_other_pairs_Å": {"Co–Co": 2.97}, "lowest_mixture_of_other_formulas": [{"formula": "Cs2CoCl4", "space_group": "Pnma", "share_of_atoms": 0.6, "formation_energy_eV_per_atom": -1.82, "structure_is_from": "the Materials Project"}, {"formula": "CsCo4Cl9", "space_group": "I4_1/a", "share_of_atoms": 0.4, "formation_energy_eV_per_atom": -1.252, "structure_is_by_analogy": true}], "energy_above_that_mixture_meV_per_atom": -23}, "measured": ["Measured at an unlisted temperature: a = 7.202 Å and c = 6.032 Å (Acta Chemica Scandinavica 22, 2793, 1968; COD 1539115). The relaxed volume is 2.6% smaller. In the measured cell, the relaxed fractional coordinates put every atom within 0.04 Å of its measured place.", "The measured magnetic order is antiferromagnetic, at low temperature (quoted by Petrenko et al., arXiv:cond-mat/0007161, 2000).", "The measured ordered moment of its Co atoms is 3.11 μB, extrapolated to 0 K, by neutron diffraction, on a single crystal (Mekata and Adachi, Journal of the Physical Society of Japan, 1978).", "The measured Néel temperature is 20.8 K, by neutron scattering (quoted by Collins and Petrenko, arXiv:cond-mat/9706153, 1997).", "The measured direction of the moments is along c, at 4.2 K, by neutron diffraction, on a single crystal (Mekata and Adachi, Journal of the Physical Society of Japan, 1978).", "The measured refractive index is 1.772, for light polarised along c (Swanson et al., NBS Monograph 25, Section 6, 1968).", "The measured refractive index is 1.696, for light polarised in the basal plane (Swanson et al., NBS Monograph 25, Section 6, 1968).", "A real order can be non-collinear, or repeat over a longer distance than any of the few arrangements that are calculated.", "An ordered moment that is measured by neutrons includes the orbital part, and in an antiferromagnet is lowered by zero-point fluctuations of the spins, while a calculated one is the spin within a sphere.", "Measured: volume 27.09 Å³/atom (diffraction)."], "structure": {"cell": {"a": 7.157, "c": 5.947}, "sites": [["Cs", "2c", "1/3", "2/3", 0.25], ["Co", "2a", 0, 0, 0], ["Cl", "6h", 0.8424, 0.6848, 0.25]], "relaxed_in": "r²SCAN+U+rVV10 (U = 2.3 eV on Co)", "before_relaxation": {"source": "a measured one from the Crystallography Open Database", "space_group": "P6_3/mmc", "cell": {"a": 7.202, "c": 6.032}, "sites": [["Cs", "2c", "1/3", "2/3", 0.25], ["Co", "2a", 0, 0, 0], ["Cl", "6h", 0.8455, 0.691, 0.25]]}}, "notes_on_the_results": {"notes": ["Through its 6 Cl, Co shares faces with 2 Co. That count leaves out Cs.", "Another structure of this formula, one built by analogy with a form of CsMnCl₃, in space group R-3m, lies 1 meV per atom above the crystal, which counts as a tie, and its volume is about 2% smaller.", "The relaxed crystal is itself among the listed phases, one from the Materials Project, and the Materials Project or the COD lists a sample in its space group.", "Occupations of the d shells' natural orbitals, out of 1 for each spin, with U = 2.3 eV on Co: Co, majority 1.00 × 5 and minority 1.00 × 2, 0.14 × 2, 0.04.", "The electrons with a U may settle in several states, and this is the lowest that a search found in this cell."]}, "run_times": {"relaxation_and_ground_state": ["r²SCAN+U+rVV10 single point, 10 runs: from 8 s (10 atoms, 4×4×4 k-mesh, light settings) to 27 s (10 atoms, 189 k-points, spin-polarised) on 4 vCPUs (AMD EPYC), summing to 2.6 min.", "r²SCAN+U+rVV10 single point, 5 runs (spin-polarised): from 8 s (10 atoms, 252 k-points) to 37 s (20 atoms, 126 k-points) on 16 vCPUs (AMD EPYC), summing to 88 s.", "r²SCAN+U+rVV10 search for the lowest filling of the orbitals, 2 runs (spin-polarised, light settings): 24 s (20 atoms, 6 k-points) and 2.1 min (10 atoms, 12 k-points) on 4 vCPUs (AMD EPYC).", "r²SCAN+U+rVV10 relaxation (10 atoms, 36 k-points, spin-polarised, 6 steps): 19 s on 4 vCPUs (AMD EPYC).", "r²SCAN+U+rVV10 relaxation (20 atoms, 126 k-points, spin-polarised, 4 steps): 36 s on 16 vCPUs (AMD EPYC).", "r²SCAN+U+rVV10 single point with band energies, 3 runs (20 atoms, 126 k-points, spin-polarised): from 26 s (bands at 10 k-points) to 36 s (bands at 58 k-points) on 16 vCPUs (AMD EPYC), summing to 93 s.", "Together these used 80 vCPU-minutes."]}}